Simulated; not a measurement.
{"formula": "KMnPaO5", "space_group": "C2/c", "property": "Bader charges", "method": {"name": "r²SCAN+U (U = 1.7 eV on Mn), with Bader's analysis of the density", "program": "our DFT code", "known_error": "In our tests on over 100 crystals, our DFT code's and VASP's mean charges of an element differed by 0.01 e in the median, and by about 0.3 e at most, in perchlorates, where our DFT code's match a calculation with all the electrons."}, "notes": ["Sites are numbered by element in the order of the structure's list, and are given only where an element's atoms differ by 0.05 e or more.", "A Bader charge is not an oxidation state: in a salt it's usually smaller, and in an alloy it also counts how the atoms share the space.", "Our own script averages the atoms' charges, and gives any maximum of the density on a bond between two like atoms of a non-metal or metalloid to those atoms.", "The values leave out spin–orbit coupling.", "The remaining notes are on the crystal's structure and ground state.", "Few compounds of Pa have been made, so a missing competing phase is likelier than usual.", "In our tests on oxides, the gap in r²SCAN with a U missed measured ones by 0.5 eV on average, and was about as often too wide as too narrow.", "r²SCAN+U can choose the wrong magnetic order, or give one to a crystal that really has none."], "structure": {"cell": {"a": 7.313, "b": 10.019, "c": 7.911, "beta": 115.41}, "sites": [["K", "4e", 0, 0.3325, 0.25], ["Mn", "4e", 0, 0.683, 0.25], ["Pa", "4a", 0, 0, 0], ["O", "4e", 0, 0.0752, 0.25], ["O", "8f", 0.0839, 0.2005, 0.6273], ["O", "8f", 0.1835, 0.4359, 0.8908]], "relaxed_in": "r²SCAN+U (U = 1.7 eV on Mn)", "starting_structure": "a calculated one from the Alexandria database"}, "values": {"mean_charges_e": {"K": 0.86, "Mn": 1.92, "Pa": 3.0, "O": -1.16}, "charges_of_unlike_sites_e": {"O1": -1.2, "O2": -1.15, "O3": -1.14}, "mean_basin_volumes_Å3": {"K": 19.5, "Mn": 9.4, "Pa": 16.0, "O": 17.2}}, "ground_state": {"method": "r²SCAN+U", "program": "our DFT code", "energy_above_hull_meV_per_atom": 189, "magnetic_order": "ferromagnetic"}, "run_times": {"this_property": ["Our DFT code, r²SCAN+U single point with Bader charges (16 atoms, 160 k-points, spin-polarised): 60 s on 16 vCPUs (Intel Xeon)."]}}